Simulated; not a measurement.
{"series": "F at the O vacancy of amorphous HfO₂ in a stack of amorphous HfO₂ on amorphous InGa₃Zn₂O₈, by its depth at interface 1, amorphous InGa₃Zn₂O₈ under amorphous HfO₂", "what_changes": "its depth, and with it the local bonds and strain, which differ from site to site", "about": "These values are gathered from the members' own records, and the series may have further members that aren't given here. A pair of members is compared in the methods that have both. The methods disagree on it if two put it in opposite orders, each by more than any stated margin, and it's otherwise too close to tell if one is within that margin. Signs are counted likewise. A percentage is null where the mean size is within the margin. Agreement between methods doesn't show that they're right.", "quantities": [{"quantity": "the binding energy against the free atoms or radicals, in eV, with the Fermi level at mid-gap in amorphous InGa₃Zn₂O₈", "methods_and_checks": ["Plane-wave PAW DFT, with waves that fade out about a cutoff of 510 eV and end at 561, the one k-point (¼, ¼, ¼) and 0.01 eV of Gaussian smearing. The meta-GGA r²SCAN and the screened hybrid HSE06 each relaxed all the atoms, at a fixed lattice. The learned potential PET-MAD proposed the forms. Each defect is in its lowest held charge, and a group such as OH is whole unless a note says otherwise. A layer's band edges are calculated apart, in the same functional on a k-mesh, and lined up by the potential at its inner atoms. They are the bulk material's, and lack a thin layer's confinement, though a monolayer's are those of the lone sheet. A crystal's have r²SCAN's shift from spin–orbit coupling, which nothing else has, and a glass's lie in the tails of its bands. Against 10 measured activation energies of H₂'s reaction with dangling bonds and of the H's loss, with zero-point terms, HSE06 was 0.35 eV off on average (16% of their size). That missed our marks, but beat predicting no change between like cases. The others' mean misses were: HISS 0.36 eV (17%), r²SCAN 0.39 eV (18%). At the Si and Ge of a channel, its barriers counted from H₂ in the gas were on average 0.33 eV too low (21%), and its energies to free an H atom 0.48 eV too high (18%). Some of the measured barriers count from H₂ dissolved in the oxide, which could move that first error by 0.1 eV (6%) either way. Those are all in Si, SiGe, SiC or SiO₂, and no other material's, passivant's or step's energy was checked. r²SCAN's anharmonic X–H stretches were on average 2.6% from 12 measured ones, some of them on free surfaces. That failed our check, as it did no better between like cases than predicting no change. Against 10 measured levels of dangling bonds at Si and SiC under SiO₂, HSE06 was 0.58 eV off on average (28% of the gap). That failed our check, as it did no better between like cases than predicting no change. On Si its +1/0 levels were on average 0.31 eV too low (28%), and its 0/−1 levels 0.13 eV too high (12%). On SiC those of a C adatom over a second-layer C, which may not be the measured centre, were 2.01 eV too high (62%). Against 46 measured levels of main-group defects in bulk crystals, placed in the middle of such stacks' channels, HSE06 gave a value for 43, and was 0.13 eV off on average (7% of the gap). That missed our marks, but beat predicting no change between like cases. Against 24 measured levels of transition metals placed likewise, HSE06 was 0.18 eV off on average (13% of the gap). That passed our check. Against 9 measured levels in insulators, which are less surely assigned, HSE06 gave a value for 7, and was 0.54 eV off on average (8% of the insulator's calculated gap), mostly too low. That missed our marks, but beat predicting no change between like cases. Against 36 measured valence offsets at insulators, HSE06 was 0.73 eV off on average (36% of their size), mostly too low. That missed our marks, but beat predicting no change between like cases. HSE06's isotropic hyperfine couplings were a median of 22% from 9 measured ones. That missed our marks, but beat predicting no change between like cases."], "members": [{"member": "at a depth of 0.2 Å (O113, which was bonded to two Hf and one In)", "note": "At mid-gap HSE06 has the charge +2 when bare, and +1 with the passivant. Bare: In HSE06's charge +2 the stack has rebonded well beyond the defect, and an atom over 5 Å away has moved by over 1 Å. Its energy and levels include that rearrangement.", "HISS": 3.0}, {"member": "at a depth of 1.0 Å (O210, which was bonded to three Hf)", "note": "At mid-gap HSE06 has the charge +2 when bare, and +1 with the passivant. Bare: In HSE06 these atoms have left their sites in the clean stack, by up to 2.1 Å: in charge +2, Zn51 and Hf161. The energies and levels of such a charge include that rearrangement. With the passivant: In HSE06's charge +1 the stack has rebonded well beyond the defect, and an atom over 5 Å away has moved by over 1 Å. Its energy and levels include that rearrangement."}, {"member": "at a depth of 2.0 Å (O193, which was bonded to three Hf and one Zn)", "note": "At mid-gap HSE06 has the charge +2 when bare, and +1 with the passivant. Bare: In HSE06's charge +2 the stack has rebonded well beyond the defect, and an atom over 5 Å away has moved by over 1 Å. Its energy and levels include that rearrangement. "}, {"member": "at a depth of 5.8 Å (O221, which was bonded to four Hf)", "note": "At mid-gap HSE06 has the charge +2 when bare, and +1 with the passivant.", "HSE06": 3.63, "HISS": 3.76, "r²SCAN": 4.23}]}, {"quantity": "the energy that passivation takes up, in eV, with atoms exchanged with their elements and the Fermi level at mid-gap in amorphous InGa₃Zn₂O₈", "methods_and_checks": ["Plane-wave PAW DFT, with waves that fade out about a cutoff of 510 eV and end at 561, the one k-point (¼, ¼, ¼) and 0.01 eV of Gaussian smearing. The meta-GGA r²SCAN and the screened hybrid HSE06 each relaxed all the atoms, at a fixed lattice. The learned potential PET-MAD proposed the forms. Each defect is in its lowest held charge, and a group such as OH is whole unless a note says otherwise. A layer's band edges are calculated apart, in the same functional on a k-mesh, and lined up by the potential at its inner atoms. They are the bulk material's, and lack a thin layer's confinement, though a monolayer's are those of the lone sheet. A crystal's have r²SCAN's shift from spin–orbit coupling, which nothing else has, and a glass's lie in the tails of its bands. Against 10 measured activation energies of H₂'s reaction with dangling bonds and of the H's loss, with zero-point terms, HSE06 was 0.35 eV off on average (16% of their size). That missed our marks, but beat predicting no change between like cases. The others' mean misses were: HISS 0.36 eV (17%), r²SCAN 0.39 eV (18%). At the Si and Ge of a channel, its barriers counted from H₂ in the gas were on average 0.33 eV too low (21%), and its energies to free an H atom 0.48 eV too high (18%). Some of the measured barriers count from H₂ dissolved in the oxide, which could move that first error by 0.1 eV (6%) either way. Those are all in Si, SiGe, SiC or SiO₂, and no other material's, passivant's or step's energy was checked. r²SCAN's anharmonic X–H stretches were on average 2.6% from 12 measured ones, some of them on free surfaces. That failed our check, as it did no better between like cases than predicting no change. Against 10 measured levels of dangling bonds at Si and SiC under SiO₂, HSE06 was 0.58 eV off on average (28% of the gap). That failed our check, as it did no better between like cases than predicting no change. On Si its +1/0 levels were on average 0.31 eV too low (28%), and its 0/−1 levels 0.13 eV too high (12%). On SiC those of a C adatom over a second-layer C, which may not be the measured centre, were 2.01 eV too high (62%). Against 46 measured levels of main-group defects in bulk crystals, placed in the middle of such stacks' channels, HSE06 gave a value for 43, and was 0.13 eV off on average (7% of the gap). That missed our marks, but beat predicting no change between like cases. Against 24 measured levels of transition metals placed likewise, HSE06 was 0.18 eV off on average (13% of the gap). That passed our check. Against 9 measured levels in insulators, which are less surely assigned, HSE06 gave a value for 7, and was 0.54 eV off on average (8% of the insulator's calculated gap), mostly too low. That missed our marks, but beat predicting no change between like cases. Against 36 measured valence offsets at insulators, HSE06 was 0.73 eV off on average (36% of their size), mostly too low. That missed our marks, but beat predicting no change between like cases. HSE06's isotropic hyperfine couplings were a median of 22% from 9 measured ones. That missed our marks, but beat predicting no change between like cases."], "members": [{"member": "at a depth of 0.2 Å (O113, which was bonded to two Hf and one In)", "note": "At mid-gap HSE06 has the charge +2 when bare, and +1 with the passivant. Bare: In HSE06's charge +2 the stack has rebonded well beyond the defect, and an atom over 5 Å away has moved by over 1 Å. Its energy and levels include that rearrangement."}, {"member": "at a depth of 1.0 Å (O210, which was bonded to three Hf)", "note": "At mid-gap HSE06 has the charge +2 when bare, and +1 with the passivant. Bare: In HSE06 these atoms have left their sites in the clean stack, by up to 2.1 Å: in charge +2, Zn51 and Hf161. The energies and levels of such a charge include that rearrangement. With the passivant: In HSE06's charge +1 the stack has rebonded well beyond the defect, and an atom over 5 Å away has moved by over 1 Å. Its energy and levels include that rearrangement."}, {"member": "at a depth of 2.0 Å (O193, which was bonded to three Hf and one Zn)", "note": "At mid-gap HSE06 has the charge +2 when bare, and +1 with the passivant. Bare: In HSE06's charge +2 the stack has rebonded well beyond the defect, and an atom over 5 Å away has moved by over 1 Å. Its energy and levels include that rearrangement. "}, {"member": "at a depth of 5.8 Å (O221, which was bonded to four Hf)", "note": "At mid-gap HSE06 has the charge +2 when bare, and +1 with the passivant.", "HSE06": -2.85, "HISS": -3.12, "r²SCAN": -3.38}]}]}